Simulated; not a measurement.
{"formula": "Pd5Au2Zn2", "space_group": "C2/m", "property": "orbital make-up of the electronic states", "method": {"name": "r²SCAN, with Löwdin's projections of the states", "program": "our DFT code", "known_error": "In our tests on 61 crystals, our DFT code and VASP agreed within 0.05 eV on a centre and 1 point on a share nine times in ten, but another choice of orbitals often changes a share by 10 to 60% of itself, and typically moves a centre by 0.1 eV, or by 0.3 for an early metal's d and 0.7 for a metal's p."}, "notes": ["Our DFT code projects the states on free atoms' orbitals, made orthogonal by Löwdin's method, and our own script averages over energy, so counts and shares are approximate.", "A shell's centre is the mean energy of the middle 80% of its filled states, over all its element's atoms, and its marks are the means around their 10% and 90% points. Its count includes its share of the bonds, so a formally empty shell has one too.", "In our tests against measurement (in arXiv:1505.05245 and arXiv:2007.11150), r²SCAN put the d states of Zn and Cd 1.6 to 3.2 eV too high.", "Energies are from the Fermi level, and states are counted down to −12 eV, or −17 for Zn 3d. A shell may have gaps between its marks, so its centre is a mean and needn't be a level. Weight in a distant band can pull a mark far out, and the centre too.", "Densities of states are of both spins, and are converged to about 5%, except beside narrow peaks and in dips. Those at the Fermi level are averaged over about 0.1 eV, so beside a steep edge they take in its tail.", "The rest of the states lies in shells that aren't named, such as most elements' outer s, or in no orbital, as between the atoms. Most metals' empty p shells aren't projected on, so their neighbours' counts and shares take in part of that weight.", "These states are calculated without spin–orbit coupling, which would split Au 5d."], "structure": {"cell": {"a": 11.968, "b": 4.015, "c": 6.008, "beta": 109.22}, "sites": [["Pd", "2a", 0, 0, 0], ["Pd", "4i", 0.1169, 0, 0.6853], ["Pd", "4i", 0.4443, 0, 0.6651], ["Au", "4i", 0.2226, 0, 0.3148], ["Zn", "4i", 0.3479, 0, 0.006]], "relaxed_in": "r²SCAN", "starting_structure": "a calculated one from the Alexandria database"}, "values": {"filled_shells": {"Pd 4d": {"electrons_per_atom": 9.5, "centre_eV": -2.43, "lower_mark_eV": -4.7, "upper_mark_eV": -0.8}, "Au 5d": {"electrons_per_atom": 9.7, "centre_eV": -4.43, "lower_mark_eV": -5.9, "upper_mark_eV": -2.0}, "Zn 3d": {"electrons_per_atom": 10.0, "centre_eV": -7.21, "lower_mark_eV": -7.4, "upper_mark_eV": -6.3}}, "states_at_the_fermi_level_per_eV_per_atom": 0.35, "mean_states_per_eV_per_atom_in_ranges_from_the_fermi_level": {"−1.5 to 0 eV": 1.23, "−0.3 to 0 eV": 0.53, "0 to 0.3 eV": 0.29, "0 to 1.5 eV": 0.29}, "shares_at_the_fermi_level_percent": {"Pd 4d": 59, "Au 5d": 6, "the rest": 35}, "states_at_the_fermi_level_per_eV_per_atom_of_its_element": {"Pd 4d": 0.37, "Au 5d": 0.089, "Zn 3d": 0.005}}, "ground_state": {"method": "r²SCAN", "program": "our DFT code", "energy_above_hull_meV_per_atom": 50, "magnetic_order": "none"}, "notes_on_the_results": {"notes": ["Within 1.5 eV of the Fermi level the density of states, per eV and atom and averaged over about 0.1 eV, is highest (2.02) at −1.25 eV. Within 1.5 eV of the Fermi level it is lowest (0.27) at +0.35 eV."]}, "run_times": {"this_property": ["Our DFT code, r²SCAN single point with density of states (9 atoms, 486 k-points, 3,468-point k-mesh for the density of states): 55 s on 16 vCPUs (AMD EPYC)."]}}